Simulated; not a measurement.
{"formula": "Mg2CdZnO4", "space_group": "I-42m", "property": "point defect", "of": {"defect": "N on O's site"}, "method": {"name": "DD-RSH-CAM supercell at one k-point, with the atoms held where r²SCAN left them after a search in PBEsol, and corrected for its size", "program": "VASP 6.6.1, with our DFT code for the band gap and the permittivities, and pydefect 0.10.1 for the correction", "known_error": "Four deep acceptors' levels were 0.4 to 1.2 eV deeper than measured."}, "notes": ["Charges from +1 to −1 were calculated, in a supercell of 80 atoms whose images lie 10.4 Å apart. There, at one mean-value k-point, away from Γ, VASP relaxed nine defect structures with PBEsol, and then, with r²SCAN, the best at each charge that the defect held. A relaxation stops, often at its first step in the second functional, once it is predicted to gain under 4 meV more in the first or 8 meV in the second, and that gain is counted. One that runs out of steps may have up to 50 meV left. The size correction (after Kumagai and Oba) uses a static permittivity of 7.2 to 7.5 by axis.", "Each charge's spin was chosen at a k-point that splits degenerate levels, and in PBEsol unless another came close there, so a higher one may be the true one. Only the nearest neighbours are listed, so longer bonds may be left out.", "In our tests on nine oxides of Zn, Cd or main-group metals, DD-RSH-CAM's gap was always wider than the measured one, by 0.7 eV on average. So this gap may be too wide, and levels may lie nearer one edge or both than is given.", "The remaining notes are on the crystal's structure and ground state.", "The gap of an oxide of Zn, Cd, In or tetravalent Sn in r²SCAN is often half the real one."], "caution": "Some of these results are doubtful; see the notes after them.", "structure": {"cell": {"a": 4.707, "c": 9.241}, "sites": [["Mg", "4d", 0, 0.5, 0.25], ["Cd", "2a", 0, 0, 0], ["Zn", "2b", 0, 0, 0.5], ["O", "8i", 0.2304, 0.2304, 0.3649]], "relaxed_in": "r²SCAN", "starting_structure": "a calculated one from the Alexandria database"}, "values": {"host_band_gap_eV": 4.56, "stable_charges": [1, 0, -1], "transition_levels": [{"charges": "+1/0", "above_valence_band_eV": 1.8, "below_conduction_band_eV": 2.76}, {"charges": "0/-1", "above_valence_band_eV": 3.46, "below_conduction_band_eV": 1.1}]}, "ground_state": {"method": "r²SCAN", "program": "our DFT code", "energy_above_hull_meV_per_atom": 99, "magnetic_order": "none"}, "notes_on_the_results": {"notes": ["VASP then ran DD-RSH-CAM on three of the defect's structures and on the perfect cell, with the atoms held. Those are the states that were stable in r²SCAN or might become so, and the hybrid hasn't tested any other charge. The valence-band top is the perfect cell's highest level, moved by r²SCAN's step from its k-point to the true top, and the gap of 4.6 eV is DD-RSH-CAM's by our DFT code. DD-RSH-CAM's share of exact exchange falls from 100% at short range to 27% at long range, which is the inverse of the crystal's electronic permittivity, and is half way between at 0.4 Å.", "As the Fermi level rises through the gap, the defect's charge goes from +1 to 0, then −1. (+1/0) lies 1.80 eV above the valence-band top and 2.76 eV below the conduction-band bottom. (0/−1) lies 3.46 eV above the valence-band top and 1.10 eV below the conduction-band bottom.", "Counting from the valence-band top, the study from r²SCAN's energies, in HSE06's gap of 3.0 eV, has (+1/0) at 0.91 eV; (0/−1) at 2.20 eV. That puts (+1/0) 2.08 eV and (0/−1) 0.79 eV below HSE06's conduction-band bottom.", "At a charge of −1, it has 1 Zn at 1.90 Å, 2 Mg at 1.99 Å and 1 Cd at 2.12 Å, where O had 2 Mg at 1.98 Å, 1 Zn at 1.98 Å and 1 Cd at 2.19 Å. At a charge of 0, with one unpaired electron and 69% of the atoms' spin on one N, it has 1 Zn at 1.96 Å, 2 Mg at 2.04 Å and 1 Cd at 2.24 Å, where O had 2 Mg at 1.98 Å, 1 Zn at 1.98 Å and 1 Cd at 2.19 Å. At a charge of +1, with two unpaired electrons and 70% of the atoms' spin on one N, it has 1 Zn at 1.96 Å, 2 Mg at 2.10 to 2.19 Å and 1 Cd at 2.28 Å, where O had 2 Mg at 1.98 Å, 1 Zn at 1.98 Å and 1 Cd at 2.19 Å.", "At a charge of +1, DD-RSH-CAM leaves a force of 1.6 eV/Å, net of any in the perfect cell, on an atom, so that state might gain up to some tenths of an eV by relaxing."]}, "run_times": {"this_property": ["Our DFT code, r²SCAN DFPT permittivity and Born charges with their ground state (8 atoms, 128 k-points, further k-points of its own for the field's response): 32 s on 4 vCPUs (AMD EPYC).", "Our DFT code, RPA@r²SCAN dielectric matrix at one q-point with its ground state (8 atoms, 9 k-points, 919 empty bands, 150 eV screening cutoff): 16 s on 16 vCPUs (Intel Xeon).", "Our DFT code, DD-RSH-CAM single point (8 atoms, 5×5×5 k-mesh): 21 s on 16 vCPUs (Intel Xeon).", "Our DFT code, DD-RSH-CAM's screened stand-in single point with band energies (8 atoms, 5×5×5 k-mesh, bands at 1 k-point): 25 s on 16 vCPUs (Intel Xeon).", "Our DFT code, r²SCAN single point (8 atoms, 5×5×5 k-mesh): 4 s on 4 vCPUs (AMD EPYC 9R45).", "Our DFT code, HSE06 single point with band energies (8 atoms, 5×5×5 k-mesh, bands at 1 k-point): 26 s on 16 vCPUs (Intel Xeon).", "Our DFT code, r²SCAN single point with band energies (8 atoms, 6×6×6 k-mesh, bands at 4 k-points): 7 s on 4 vCPUs (Intel Xeon).", "Our DFT code, r²SCAN DFPT Γ-point phonons, permittivity and Born charges with their ground state (8 atoms, 128 k-points, further k-points of its own for the field's response): 39 s on 4 vCPUs (AMD EPYC).", "pydefect, finite-size charge corrections, 11 runs: 2 to 3 s each on 4 vCPUs (AMD EPYC), summing to 27 s.", "Its runs, timed or not, include those on the perfect crystal, and the semilocal search for the defect's structures."]}}